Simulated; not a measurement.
{"formula": "Rb3BaMg2Cl9", "space_group": "P-3m1", "property": "spin–orbit splittings at the band edges", "method": {"name": "r²SCAN with spin–orbit coupling", "program": "dft", "known_error": "In our tests on 11 semiconductors with no atom heavier than tellurium, r²SCAN's split-off energies were typically 5% under the measured ones (in Carrier and Wei, arXiv:cond-mat/0403409), while its gaps are usually too narrow, and its spin splittings have had only one test against measurement (Sakano et al., arXiv:1205.3005)."}, "notes": ["The bands, and so the gap, were made self-consistent with spin–orbit coupling, with no atom moved.", "The crystal has an inversion, which with time reversal keeps every level twofold, so no band's spins are split.", "The remaining notes are on the crystal's structure and ground state.", "The gap of a halide in r²SCAN+rVV10 is typically 25 to 35% too narrow, by our tests."], "values": {"r²SCAN_gap_without_the_coupling_eV": 5.33, "r²SCAN_gap_with_the_coupling_eV": 5.3, "valence_top_at": "A", "conduction_bottom_at": "Γ", "valence_spin_splitting_meV": 0, "valence_spin_splitting_coefficient_α_eV_Å": 0, "conduction_spin_splitting_meV": 0, "conduction_spin_splitting_coefficient_α_eV_Å": 0}, "structure": {"cell": {"a": 7.229, "c": 9.786}, "sites": [["Rb", "1a", 0, 0, 0], ["Rb", "2d", "1/3", "2/3", 0.2698], ["Ba", "1b", 0, 0, 0.5], ["Mg", "2d", "1/3", "2/3", 0.8499], ["Cl", "3e", 0.5, 0, 0], ["Cl", "6i", 0.1729, 0.8271, 0.7075]], "relaxed_in": "r²SCAN+rVV10", "starting_structure": "a calculated one from the Alexandria database"}, "ground_state": {"method": "r²SCAN+rVV10", "program": "dft", "energy_above_hull_meV_per_atom": 67, "magnetic_order": "none"}, "notes_on_the_results": {"notes": ["Without the coupling, the valence edge at A has three levels within 17 meV. With it, the second pair of levels there lies 20 meV lower than the first, and the third 72 meV lower. The closest fit to one threefold level has a split-off energy of 61 meV. That doesn't count as a value, since without the coupling another level lies only 184 meV beyond them, and may be among those pairs.", "Without the coupling, the conduction edge isn't a threefold level that lies clear of the other bands, so it gets no split-off energy."]}, "run_times": {"this_property": ["r²SCAN single point, 2 runs (15 atoms): 9 s (36 k-points) and 29 s (100 k-points) on 4 vCPUs (Intel Xeon).", "r²SCAN single point with band energies, 2 runs (15 atoms, 36 k-points): 12 s (bands at 6 k-points) and 34 s (bands at 24 k-points) on 4 vCPUs (Intel Xeon).", "r²SCAN+SOC single point with band energies (15 atoms, 36 k-points, with a search for the band edges over many further k-points): 8 s on 16 vCPUs (AMD EPYC).", "Together these used 7.7 vCPU-minutes."]}}